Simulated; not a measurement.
{"material": "amorphous SiO₂/largely crystalline HfO₂ with an oxide layer of 50% Ge and 50% Ra", "family": "dipole layers between amorphous silica and largely crystalline hafnia", "design": {"dopant": "Ra", "codopant": "Ge", "share": 50}, "added_cations_1e14_per_cm2": {"Ge": 3.63, "Ra": 3.63}, "method": "Learned potentials made this structure. NEP89 quenched the two films, and PET-MAD relaxed them, and then, with every mass set to 25 u, melted the middle of the stack at 5000 K, held it at 3200 K for 4.5 ps, cooled it to 1400 K in 9 ps and then to 100 K, and relaxed it. r²SCAN at 500 eV (PAW, Γ point, dipole correction) then relaxed it for up to 12 steps, towards 0.12 eV/Å. Atoms tagged 0 stayed where the potentials put them, and those tagged 2 moved as one body. The undoped stacks' and crystalline oxides' values were calculated beforehand in the DFT code, with the same PAW files. A threshold shift is the vacuum step of a blank, which is the same stack with a layer of HfO₂, less this stack's.", "check_against_measurements": "This method missed its check: for six elements, differences between mean shifts were 0.32 V off, where 0.25 was allowed and predicting no change gives 0.44. That supports a large change's direction, and not its size. The other quantities are unchecked. No measured shift was compared for Ge. No measured shift was compared for Ra.", "limits": "There is no silicon channel, gate metal or fixed charge, and the layer was put at the interface by hand. The potentials have no explicit long-range electrostatics. PET-MAD's energies favour large dipoles more than r²SCAN's do, so it probably exaggerates differences between layers. The slab's free faces can set its gap. The melt's height is fixed by an assumed volume for each oxide, which the added thickness mostly repeats.", "note": "This is one small glass. Its step scatters from glass to glass by 0.6 to 1.2 V, depending on the layer, so only the mean of many is a prediction. A state's shares are as the DFT code divides it among the atoms, and another division would give other shares.", "zero_of_the_shifts": "The blank only adds HfO₂ to HfO₂, which should shift nothing, yet its vacuum step lies 0.26 ± 0.05 V from that of the stack with no layer, for an unknown cause. So the zero of these shifts is unsure by about that much, and those from the blank were mostly more negative than the measured ones.", "threshold_shift_of_all_cells_V": {"mean": -0.895, "standard_error": 0.082, "cells": 118, "mean_from_the_stack_with_no_layer": -0.644}, "r2SCAN": {"vacuum_step_hafnia_less_silica_eV": 0.766, "slab_gap_eV": 2.674, "highest_filled_state_shares": {"Si": 0.0, "O": 0.95, "Hf": 0.04, "Ra": 0.0, "Ge": 0.0}, "lowest_empty_state_shares": {"Si": 0.06, "O": 0.62, "Hf": 0.02, "Ra": 0.03, "Ge": 0.27}, "threshold_shift_V": -2.55, "largest_force_left_eV_per_angstrom": 0.235, "dopants": {"Ge": {"effective_coordination_number": 3.97, "oxygen_bond_angstrom": 1.767, "share_of_its_oxygens_on_Si": 0.31, "share_of_its_oxygens_on_Hf": 0.46}, "Ra": {"effective_coordination_number": 5.51, "oxygen_bond_angstrom": 2.734, "share_of_its_oxygens_on_Si": 0.11, "share_of_its_oxygens_on_Hf": 0.78}}, "Si_O_Si_bridges": 45, "oxygens_on_one_Si": 6, "O_O_bonds": 0}, "structure_from_the_learned_potentials": {"cell_angstrom": [10.5, 10.5, 30.0], "elements": "Si Si Si O O Si O Si O O O O O Si O Si O Si O O O Si O O Si O O O O O Si Si Si O Si Si O Si O O O O Si O Si O O O O O Si Si O O O Si Si O O O Si O O Si O O O O O O O O O O Hf O Hf Hf Hf O O Hf O O O O O O Hf Hf O Hf Hf O O Hf Hf O O Hf Hf Hf O O O Hf O Hf O Hf Hf O O O O O Hf O O Hf O O O O O O O O O O Hf O O O O O Hf O O Hf O O O Hf O O Ra O Ra Ra Ge O Ra O O Ge Ge O Ge O O O O O", "tags": "01111111100001010101110111110010001100111110011111000000000100001001011121112222112112211221212212122121211122121112112211112121121122212122222111111111111111111111", "positions_angstrom": [[6.223, 4.49, 6.805], [6.349, 4.386, 9.884], [8.458, 2.526, 10.877], [5.244, 5.46, 12.93], [4.651, 7.944, 14.166], [1.378, 4.678, 11.299], [1.129, 4.74, 9.707], [2.458, 2.952, 13.287], [0.243, 5.554, 12.074], [4.187, 0.811, 6.154], [7.568, 8.087, 6.256], [6.368, 3.982, 8.333], [7.666, 4.291, 6.057], [0.737, 6.941, 12.713], [9.73, 7.758, 7.737], [5.476, 0.408, 11.825], [4.166, 2.169, 8.349], [7.876, 1.05, 13.384], [9.373, 4.705, 7.991], [8.778, 1.914, 12.336], [2.429, 1.37, 13.604], [2.73, 10.417, 12.886], [4.89, 8.663, 6.609], [2.14, 3.826, 14.64], [8.916, 8.812, 12.163], [7.092, 5.802, 10.093], [8.083, 7.909, 11.12], [5.563, 7.634, 11.309], [3.679, 10.112, 8.448], [10.27, 10.38, 7.465], [7.42, 0.072, 9.552], [9.988, 9.17, 8.479], [6.169, 7.696, 7.065], [6.127, 0.39, 8.63], [6.786, 7.372, 10.232], [4.258, 4.656, 11.935], [9.416, 6.224, 5.708], [9.2, 7.764, 6.202], [9.643, 3.454, 10.348], [2.811, 5.37, 11.689], [2.129, 9.396, 13.954], [10.104, 9.554, 11.351], [1.087, 9.19, 10.763], [8.571, 9.499, 9.156], [10.389, 3.931, 9.004], [4.341, 10.192, 12.722], [8.309, 1.384, 9.763], [7.071, 3.338, 10.882], [1.436, 7.799, 11.54], [6.307, 1.247, 12.926], [9.216, 4.729, 6.361], [3.746, 9.859, 6.828], [6.428, 7.874, 8.689], [5.076, 3.48, 6.199], [2.205, 9.547, 6.287], [0.645, 10.102, 6.132], [0.906, 2.618, 6.462], [0.977, 9.071, 9.099], [0.717, 1.18, 5.66], [4.84, 4.452, 10.453], [3.995, 2.358, 6.728], [5.842, 6.102, 6.767], [2.51, 2.918, 6.336], [4.596, 0.791, 9.111], [4.595, 1.138, 10.678], [0.59, 2.769, 8.082], [10.373, 3.712, 5.785], [2.096, 10.299, 11.373], [10.183, 8.895, 5.436], [9.768, 7.677, 13.174], [6.671, 10.144, 10.977], [1.563, 6.67, 14.066], [9.697, 4.568, 22.741], [6.032, 0.696, 18.906], [4.42, 4.622, 19.238], [4.197, 9.408, 16.565], [0.948, 0.433, 23.034], [6.197, 8.341, 24.131], [2.693, 3.094, 24.134], [6.197, 9.815, 22.742], [2.665, 8.652, 18.965], [9.689, 2.087, 20.333], [6.196, 1.842, 22.549], [9.715, 0.519, 18.927], [2.647, 0.634, 18.907], [4.445, 1.798, 24.506], [0.947, 1.803, 24.507], [0.961, 0.673, 20.893], [7.772, 10.02, 19.069], [9.696, 3.096, 24.134], [2.698, 9.818, 22.748], [9.664, 7.183, 20.42], [6.194, 3.093, 24.133], [7.241, 7.396, 13.782], [0.947, 7.051, 24.507], [9.7, 8.346, 24.135], [2.695, 7.245, 20.454], [2.697, 1.845, 22.548], [7.982, 6.012, 20.876], [4.446, 0.431, 23.033], [4.444, 5.679, 23.027], [6.238, 7.198, 20.397], [6.2, 7.091, 22.544], [4.481, 5.897, 20.897], [7.942, 1.798, 24.505], [1.007, 9.845, 19.362], [3.385, 6.287, 15.897], [2.712, 2.047, 20.42], [7.948, 7.048, 24.5], [0.946, 5.684, 23.031], [6.212, 2.139, 20.361], [0.943, 4.245, 24.56], [4.472, 3.219, 20.719], [5.712, 3.256, 18.421], [7.683, 9.958, 17.073], [4.445, 4.239, 24.555], [3.023, 8.309, 15.43], [0.984, 3.197, 20.727], [9.703, 1.847, 22.55], [2.697, 8.343, 24.133], [0.914, 5.863, 20.851], [1.265, 8.237, 16.42], [0.862, 8.408, 20.734], [7.976, 1.433, 14.907], [7.945, 4.24, 24.556], [7.884, 0.703, 20.836], [9.699, 9.818, 22.747], [10.158, 3.205, 18.604], [2.741, 3.399, 18.809], [6.196, 4.565, 22.741], [4.336, 9.813, 19.346], [10.109, 8.542, 18.378], [4.448, 7.046, 24.5], [2.695, 7.095, 22.547], [9.707, 7.097, 22.548], [2.729, 5.888, 18.955], [7.945, 5.68, 23.029], [7.943, 3.129, 20.161], [2.693, 4.567, 22.745], [7.946, 0.429, 23.034], [4.449, 9.488, 24.558], [7.945, 9.49, 24.559], [0.949, 9.493, 24.564], [1.072, 4.544, 19.211], [0.728, 5.507, 16.561], [4.433, 8.393, 20.761], [5.429, 1.351, 16.282], [6.049, 8.701, 18.911], [9.896, 0.086, 16.094], [8.07, 4.325, 17.734], [8.653, 6.583, 14.509], [10.042, 6.09, 18.622], [6.229, 7.699, 16.574], [8.5, 4.963, 14.823], [1.428, 3.235, 12.06], [5.628, 7.156, 13.017], [0.05, 7.194, 17.198], [5.955, 6.006, 18.756], [1.983, 5.444, 15.349], [8.318, 9.931, 13.179], [3.964, 3.282, 12.768], [8.081, 8.438, 20.291], [4.376, 0.653, 20.887], [9.136, 7.458, 15.994]]}, "structure_after_r2SCAN": {"cell_angstrom": [10.5, 10.5, 30.0], "elements": "Si Si Si O O Si O Si O O O O O Si O Si O Si O O O Si O O Si O O O O O Si Si Si O Si Si O Si O O O O Si O Si O O O O O Si Si O O O Si Si O O O Si O O Si O O O O O O O O O O Hf O Hf Hf Hf O O Hf O O O O O O Hf Hf O Hf Hf O O Hf Hf O O Hf Hf Hf O O O Hf O Hf O Hf Hf O O O O O Hf O O Hf O O O O O O O O O O Hf O O O O O Hf O O Hf O O O Hf O O Ra O Ra Ra Ge O Ra O O Ge Ge O Ge O O O O O", "tags": "01111111100001010101110111110010001100111110011111000000000100001001011121112222112112211221212212122121211122121112112211112121121122212122222111111111111111111111", "positions_angstrom": [[6.223, 4.49, 6.805], [6.362, 4.382, 9.881], [8.452, 2.518, 10.89], [5.216, 5.36, 12.86], [4.471, 7.742, 14.092], [1.394, 4.557, 11.218], [1.141, 4.747, 9.633], [2.501, 2.726, 13.038], [0.224, 5.367, 11.998], [4.187, 0.811, 6.154], [7.568, 8.087, 6.256], [6.368, 3.982, 8.333], [7.666, 4.291, 6.057], [0.665, 6.781, 12.608], [9.73, 7.758, 7.737], [5.493, 0.326, 11.821], [4.166, 2.169, 8.349], [7.893, 0.985, 13.389], [9.373, 4.705, 7.991], [8.761, 1.853, 12.316], [2.506, 1.178, 13.419], [2.79, 10.184, 12.858], [4.89, 8.663, 6.609], [2.1, 3.565, 14.355], [8.919, 8.742, 12.139], [7.122, 5.785, 10.066], [8.07, 7.891, 11.066], [5.504, 7.583, 11.226], [3.679, 10.112, 8.448], [10.27, 10.38, 7.465], [7.422, 0.074, 9.552], [9.988, 9.17, 8.479], [6.169, 7.696, 7.065], [6.127, 0.39, 8.63], [6.774, 7.345, 10.218], [4.254, 4.56, 11.856], [9.416, 6.224, 5.708], [9.2, 7.764, 6.202], [9.635, 3.443, 10.329], [2.8, 5.259, 11.646], [2.132, 9.231, 13.951], [10.123, 9.491, 11.349], [1.083, 9.076, 10.75], [8.571, 9.499, 9.156], [10.389, 3.931, 9.004], [4.408, 9.982, 12.669], [8.303, 1.39, 9.749], [7.056, 3.315, 10.867], [1.358, 7.628, 11.426], [6.311, 1.143, 12.941], [9.216, 4.729, 6.361], [3.746, 9.859, 6.828], [6.428, 7.874, 8.689], [5.076, 3.48, 6.199], [2.205, 9.547, 6.287], [0.645, 10.102, 6.132], [0.906, 2.618, 6.462], [0.977, 9.071, 9.099], [0.717, 1.18, 5.66], [4.832, 4.469, 10.36], [3.995, 2.358, 6.728], [5.842, 6.102, 6.767], [2.51, 2.918, 6.336], [4.596, 0.791, 9.111], [4.594, 1.075, 10.688], [0.59, 2.769, 8.082], [10.373, 3.712, 5.785], [2.183, 10.081, 11.337], [10.183, 8.895, 5.436], [9.721, 7.534, 13.064], [6.685, 10.1, 10.95], [1.559, 6.48, 13.902], [9.396, 3.61, 22.408], [5.778, -0.229, 18.632], [4.122, 3.687, 18.941], [3.961, 8.777, 16.681], [0.647, -0.526, 22.701], [5.896, 7.383, 23.798], [2.392, 2.136, 23.8], [5.896, 8.857, 22.408], [2.339, 7.715, 18.655], [9.396, 1.182, 20.025], [5.895, 0.884, 22.215], [9.442, -0.364, 18.65], [2.304, -0.292, 18.595], [4.144, 0.84, 24.173], [0.645, 0.845, 24.173], [0.67, -0.259, 20.591], [7.516, 9.098, 18.788], [9.395, 2.138, 23.8], [2.397, 8.86, 22.414], [9.365, 6.257, 20.112], [5.892, 2.135, 23.8], [7.136, 7.279, 13.642], [0.646, 6.093, 24.174], [9.398, 7.387, 23.802], [2.407, 6.311, 20.123], [2.396, 0.887, 22.215], [7.699, 5.059, 20.511], [4.145, -0.527, 22.7], [4.143, 4.721, 22.693], [5.948, 6.28, 20.072], [5.898, 6.133, 22.211], [4.174, 4.956, 20.576], [7.641, 0.84, 24.171], [0.706, 8.919, 19.084], [3.251, 5.904, 15.75], [2.42, 1.1, 20.104], [7.646, 6.09, 24.167], [0.645, 4.726, 22.697], [5.914, 1.211, 20.051], [0.641, 3.287, 24.226], [4.172, 2.286, 20.417], [5.43, 2.342, 18.138], [7.427, 9.23, 16.776], [4.144, 3.281, 24.221], [2.784, 7.914, 15.404], [0.685, 2.263, 20.427], [9.401, 0.889, 22.216], [2.396, 7.385, 23.8], [0.613, 4.922, 20.534], [0.954, 7.68, 16.248], [0.568, 7.468, 20.434], [8.023, 1.296, 14.921], [7.644, 3.282, 24.222], [7.606, -0.223, 20.524], [9.398, 8.859, 22.413], [9.87, 2.322, 18.277], [2.437, 2.467, 18.51], [5.894, 3.607, 22.408], [4.05, 8.891, 18.946], [9.7, 7.683, 18.152], [4.147, 6.088, 24.167], [2.394, 6.136, 22.213], [9.406, 6.139, 22.214], [2.434, 4.958, 18.606], [7.644, 4.722, 22.696], [7.65, 2.195, 19.835], [2.392, 3.609, 22.411], [7.645, -0.529, 22.7], [4.148, 8.53, 24.225], [7.644, 8.531, 24.226], [0.648, 8.535, 24.23], [0.783, 3.608, 18.923], [0.474, 4.97, 16.092], [4.143, 7.444, 20.368], [5.48, 0.496, 16.13], [5.834, 7.784, 18.616], [9.711, -0.485, 15.974], [7.755, 3.513, 17.513], [8.467, 6.179, 14.119], [9.828, 5.228, 18.266], [5.962, 6.791, 16.346], [8.406, 4.566, 13.789], [1.495, 3.037, 11.79], [5.515, 7.081, 12.927], [-0.248, 6.467, 16.928], [5.633, 5.097, 18.439], [1.866, 5.116, 15.104], [8.33, 9.86, 13.147], [4.002, 3.122, 12.56], [7.795, 7.518, 20.048], [4.066, -0.288, 20.536], [8.834, 6.71, 15.76]]}, "run_times": ["melt and quench of 2 cells with the learned potential PET-MAD, 64 runs (164 atoms): 2,034 to 4,594 s each on 4 vCPUs (AMD EPYC, Intel Xeon).", "r²SCAN relaxation, 128 runs (164 atoms): 271 to 3,019 s each on 16 vCPUs (AMD EPYC, Intel Xeon).", "HSE06 single point, 4 runs (164 atoms): 438 to 837 s each on 16 vCPUs (AMD EPYC, Intel Xeon)."]}